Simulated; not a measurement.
{"formula": "Au4InSb2", "space_group": "P-1", "property": "orbital make-up of the electronic states", "method": {"name": "r²SCAN, with Löwdin's projections of the states", "program": "our DFT code", "known_error": "In our tests on 61 crystals, our DFT code and VASP agreed within 0.05 eV on a centre and 1 point on a share nine times in ten, but another choice of orbitals often changes a share by 10 to 60% of itself, and typically moves a centre by 0.1 eV, or by 0.3 for an early metal's d and 0.7 for a metal's p."}, "notes": ["Our DFT code projects the states on free atoms' orbitals, made orthogonal by Löwdin's method, and our own script averages over energy, so counts and shares are approximate.", "A shell's centre is the mean energy of the middle 80% of its filled states, over all its element's atoms, and its marks are the means around their 10% and 90% points. Its count includes its share of the bonds, so a formally empty shell has one too.", "Energies are from the Fermi level, and states are counted down to −12 eV, or −17 for In 5s, In 5p, Sb 5s and Sb 5p. A shell may have gaps between its marks, so its centre is a mean and needn't be a level. Weight in a distant band can pull a mark far out, and the centre too.", "Densities of states are of both spins, and are converged to about 5%, except beside narrow peaks and in dips. Those at the Fermi level are averaged over about 0.1 eV, so beside a steep edge they take in its tail.", "The rest of the states lies in shells that aren't named, such as most elements' outer s, or in no orbital, as between the atoms. Most metals' empty p shells aren't projected on, so their neighbours' counts and shares take in part of that weight.", "These states are calculated without spin–orbit coupling, which would split Au 5d, In 5p and Sb 5p."], "values": {"filled_shells": {"Au 5d": {"electrons_per_atom": 9.7, "centre_eV": -4.73, "lower_mark_eV": -6.1, "upper_mark_eV": -3.1}, "In 5s": {"electrons_per_atom": 1.4, "centre_eV": -5.48, "lower_mark_eV": -8.2, "upper_mark_eV": -1.1}, "In 5p": {"electrons_per_atom": 2.0, "centre_eV": -3.75, "lower_mark_eV": -8.2, "upper_mark_eV": -0.6}, "Sb 5s": {"electrons_per_atom": 1.8, "centre_eV": -9.35, "lower_mark_eV": -11.2, "upper_mark_eV": -2.7}, "Sb 5p": {"electrons_per_atom": 3.4, "centre_eV": -3.57, "lower_mark_eV": -6.7, "upper_mark_eV": -0.6}}, "states_at_the_fermi_level_per_eV_per_atom": 0.35, "mean_states_per_eV_per_atom_in_ranges_from_the_fermi_level": {"−1.5 to 0 eV": 0.4, "−0.3 to 0 eV": 0.39, "0 to 0.3 eV": 0.32, "0 to 1.5 eV": 0.33}, "shares_at_the_fermi_level_percent": {"Sb 5p": 45, "Au 5d": 17, "In 5p": 13, "In 5s": 4, "Sb 5s": 4, "the rest": 17}, "states_at_the_fermi_level_per_eV_per_atom_of_its_element": {"Au 5d": 0.1, "In 5s": 0.11, "In 5p": 0.33, "Sb 5s": 0.046, "Sb 5p": 0.56}}, "structure": {"cell": {"a": 5.565, "b": 7.515, "c": 8.282, "alpha": 76.93, "beta": 72.38, "gamma": 81.63}, "sites": [["Au", "2i", 0.0048, 0.1929, 0.5064], ["Au", "2i", 0.2715, 0.9854, 0.1426], ["Au", "2i", 0.2873, 0.6402, 0.0184], ["Au", "2i", 0.456, 0.2275, 0.5975], ["In", "2i", 0.2714, 0.4993, 0.3588], ["Sb", "2i", 0.2389, 0.3061, 0.9198], ["Sb", "2i", 0.2414, 0.8864, 0.7125]], "relaxed_in": "r²SCAN", "starting_structure": "a calculated one from the Alexandria database"}, "ground_state": {"method": "r²SCAN", "program": "our DFT code", "energy_above_hull_meV_per_atom": 82, "magnetic_order": "none"}, "notes_on_the_results": {"notes": ["Within 1.5 eV of the Fermi level the density of states, per eV and atom and averaged over about 0.1 eV, is highest (0.43) at −1.30 eV. Within 1.5 eV of the Fermi level it is lowest (0.30) at +0.75 eV."]}, "run_times": {"this_property": ["Our DFT code, r²SCAN single point with density of states (14 atoms, 175 k-points, 1,053-point k-mesh for the density of states): 4.3 min on 16 vCPUs (Intel Xeon)."]}}